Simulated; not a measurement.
{"formula": "In2Ga2Sn", "space_group": "C2/m", "property": "Bader charges", "method": {"name": "r²SCAN, with Bader's analysis of the density", "program": "our DFT code", "known_error": "In our tests on over 100 crystals, our DFT code's and VASP's mean charges of an element differed by 0.01 e in the median, and by about 0.3 e at most, in perchlorates, where our DFT code's match a calculation with all the electrons."}, "notes": ["A Bader charge is not an oxidation state: in a salt it's usually smaller, and in an alloy it also counts how the atoms share the space.", "Our own script averages the atoms' charges, and gives any maximum of the density on a bond between two like atoms of a non-metal or metalloid to those atoms.", "Electrons between the atoms, as in an electride, count as an atom's unless the density has a maximum there.", "The values leave out spin–orbit coupling.", "The remaining notes are on the crystal's structure and ground state.", "r²SCAN puts grey tin, the reference for Sn, about 0.1 eV per atom too far below white tin, the metal (against the real difference in Mehl et al., arXiv:2010.07168). So a metal's formation energy can be about 0.1 eV too high for each Sn atom, as our fit to measured intermetallics also finds, with a wide scatter. That changes its energy above the hull only where elemental Sn is a competing phase."], "values": {"mean_charges_e": {"In": 0.14, "Ga": -0.07, "Sn": -0.12}, "mean_basin_volumes_Å3": {"In": 24.9, "Ga": 20.4, "Sn": 28.2}}, "structure": {"cell": {"a": 17.367, "b": 4.161, "c": 3.288, "beta": 88.74}, "sites": [["In", "4i", 0.3919, 0, 0.5272], ["Ga", "4i", 0.2279, 0, 0.2468], ["Sn", "2a", 0, 0, 0]], "relaxed_in": "r²SCAN", "starting_structure": "a calculated one from the Alexandria database"}, "ground_state": {"method": "r²SCAN", "program": "our DFT code", "energy_above_hull_meV_per_atom": 114, "magnetic_order": "none"}, "run_times": {"this_property": ["Our DFT code, r²SCAN single point with Bader charges (5 atoms, 720 k-points): 38 s on 4 vCPUs (Intel Xeon)."]}}